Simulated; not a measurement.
{"formula": "BaCa(BO3)F", "space_group": "Cm", "property": "effective masses", "method": {"name": "r²SCAN without spin–orbit coupling or phonons, as the bare bands' conductivity masses, averaged over each edge's carriers at 300 K", "program": "The DFT code and BoltzTraP2 26.3.1", "known_error": "We have no test on bands as narrow as its holes', whose masses depend strongly on the functional, and whose real carriers often hop as small polarons, while in our tests the electrons' masses of 12 semiconductors were 8% off HSE06's."}, "notes": ["A carrier's mass is the harmonic mean over directions.", "The distance to the next band is the least at one k-point, among the states within 0.1 eV of the edge.", "Coordinates of k are in the reciprocal axes of the conventional cell.", "The remaining notes are on the crystal's structure and ground state.", "The gap in r²SCAN is typically 20 to 30% too narrow, by our tests."], "values": {"electron_mass_mₑ": 0.58, "electron_masses_by_direction_mₑ": {"at 13° from the normal to the ab plane": 0.52, "along b": 0.59, "at 13° from a": 0.62}, "electron_density_of_states_mass_mₑ": 0.57, "effective_density_of_conduction_states_at_300_K_per_cm3": 1.1e+19, "conduction_bottom_at": "Γ", "distance_to_the_next_conduction_band_eV": 0.82, "hole_mass_mₑ": 4.0, "hole_masses_by_direction_mₑ": {"along b": 2.6, "at 4° from a": 3.2, "at 4° from the normal to the ab plane": 19}, "hole_density_of_states_mass_mₑ": 4.2, "effective_density_of_valence_states_at_300_K_per_cm3": 2.2e+20, "valence_top_at": "zone-boundary point k = (0, 0, 0.5)", "distance_to_the_next_valence_band_eV": 0.48}, "structure": {"cell": {"a": 8.764, "b": 15.894, "c": 4.416, "beta": 90.69}, "sites": [["Ba", "2a", 0, 0, 0], ["Ba", "4b", 0.0787, 0.3494, 0.9376], ["Ca", "2a", 0.3355, 0, 0.4914], ["Ca", "4b", 0.4087, 0.3056, 0.4378], ["B", "2a", 0.7095, 0, 0.4639], ["B", "4b", 0.2193, 0.1629, 0.4528], ["O", "2a", 0.5913, 0, 0.6677], ["O", "4b", 0.1203, 0.0951, 0.4674], ["O", "4b", 0.1611, 0.244, 0.4467], ["O", "4b", 0.2697, 0.4252, 0.3629], ["O", "4b", 0.3756, 0.1508, 0.4449], ["F", "2a", 0.3105, 0, 0.9903], ["F", "4b", 0.4001, 0.3069, 0.9363]], "relaxed_in": "r²SCAN", "starting_structure": "a calculated one from the Materials Project"}, "ground_state": {"method": "r²SCAN", "program": "dft", "energy_above_hull_meV_per_atom": 7, "magnetic_order": "none"}, "notes_on_the_results": {"notes": ["The remaining notes are on the crystal's structure and ground state.", "The crystal's relaxation began in space group P1 with 21 atoms in the primitive cell, and ended within 0.03 Å of the higher symmetry of space group Cm."]}, "run_times": {"this_property": ["r²SCAN single point with band energies, 5 runs (21 atoms, 36 k-points): from 26 s (bands at 102 k-points) to 62 s (bands at 320 k-points) on 16 vCPUs (AMD EPYC), summing to 3.1 min.", "BoltzTraP2, band interpolation and Boltzmann transport (21 atoms, 2 bands, 616 irreducible k-points): 9 s on 4 vCPUs (AMD EPYC).", "Together these used 51 vCPU-minutes."]}}